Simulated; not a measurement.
{"formula": "Ru5Ir3", "space_group": "Pmm2", "property": "optical response and colour of a metal", "method": {"name": "r²SCAN", "program": "dft", "known_error": "In our tests on 21 metals, its reflectance near 633 nm missed the measured one by 4 percentage points in the median, but by 19 to 28 in copper, TiN and AuAl₂, and in an earlier test by 38 in VN."}, "notes": ["The spectrum is that of independent particles, without local fields or spin–orbit coupling. The free electrons' damping isn't calculated, but taken as 0.1 eV. The transitions between bands are smeared by 0.1 eV, and their lifetimes, which would smooth peaks and dips, are left out.", "A reflectance is a flat surface's at normal incidence, and the colour is that of its mirror reflection in daylight. They and ε are means over polarisations. The film is free-standing and has that mean ε, and the sunlight is AM1.5G. The sphere is far smaller than the wavelength, and a value for a range is a mean over photon energy. The dip is the lowest clear local minimum from 390 to 750 nm, and its place is only rough.", "The lowest plasmon is taken as the first energy at which ε₁ rises through zero with an ε₂ under 2, or under 5 if that zero is sharp."], "structure": {"cell": {"a": 2.718, "b": 4.298, "c": 9.425}, "sites": [["Ru", "1a", 0, 0, 0], ["Ru", "1a", 0, 0, 0.4924], ["Ru", "1b", 0, 0.5, 0.165], ["Ru", "1c", 0.5, 0, 0.2476], ["Ru", "1d", 0.5, 0.5, 0.41], ["Ir", "1b", 0, 0.5, 0.6605], ["Ir", "1c", 0.5, 0, 0.7458], ["Ir", "1d", 0.5, 0.5, 0.9167]], "relaxed_in": "r²SCAN", "starting_structure": "a calculated one from the Alexandria database"}, "values": {"unscreened_plasma_energy_of_free_electrons_eV": 7.45, "least_unscreened_plasma_energy_over_polarisations_eV": 6.91, "polarisation_of_plasmon_and_onset": "along a", "lowest_plasmon_eV": null, "interband_onset_eV": null, "reflectance_percent": {"450 nm": 72, "550 nm": 69, "633 nm": 67, "650 nm": 66}, "permittivity_at_633_nm": {"ε1": 2.2, "ε2": 46}, "dip_in_reflectance": {"wavelength_nm": 690, "reflectance_percent": 65}, "interband_ε2": {"0.5 eV": 112, "0.75 eV": 63, "1 eV": 44, "1.25 eV": 41, "1.5 eV": 42, "2 eV": 46, "3 eV": 32, "5 eV": 8.8}, "colour_CIELAB": {"L*": 86, "a*": -1, "b*": -2, "C*": 2}, "sunlight_absorbed_by_an_opaque_piece_percent": 28, "daylight_through_a_10_nm_film_percent": 7, "width_of_hyperbolic_range_eV": 0.0, "absorption_of_a_small_sphere_in_water_um2_per_um3": {"400 to 700 nm": 5.9, "700 to 1350 nm": 2.9}, "mean_interband_ε2_from_800_to_2500_nm": 54}, "ground_state": {"method": "r²SCAN", "program": "dft", "energy_above_hull_meV_per_atom": 31, "magnetic_order": "none"}, "notes_on_the_results": {"notes": ["The free electrons' plasma energy is 7.45 eV (8.0 along a, 7.4 along b and 6.9 along c). The plasmon is given for light polarised along a, where the crystal conducts best. That polarisation's ε₁ first rises through zero at 1.41 eV, but with an ε₂ of 40 that is too damped to count as a plasmon. That polarisation has no plasmon up to 24 eV.", "For light polarised along a, the ε₂ of the transitions between bands is already over 1 at 0.3 eV, the lowest energy that is looked at, so no onset is given.", "At 633 nm, by axis, ε is 11 + 46i along a, −18 + 45i along b and 13 + 47i along c. Depending on the polarisation, it reflects 63% along a, 73% along b and 63% along c, a contrast of 9 points by the unrounded values.", "The absorption of a small sphere of it in water has no strong, clear peak between 0.5 and 5 eV, but rises to 34 μm² per μm³ by 5 eV. The sphere's plasmon needs ε₁ near −3.5 and a small ε₂.", "From 1.41 eV to 2.36 eV, ε₁ is negative for one polarisation and positive for another. But to count as hyperbolic it has to be larger in size than ε₂ in both, and no such range is 0.05 eV wide. Within that stretch it comes nearest at 1.88 eV, where ε is 11 + 43i along a, −18 + 47i along b and 13 + 43i along c."]}, "run_times": {"this_property": ["r²SCAN single point with independent-particle optics (8 atoms, 576 k-points, 288-point k-mesh for the optics, 144 bands, k·p interpolation between the k-points): 2.2 min on 4 vCPUs (AMD EPYC)."]}}